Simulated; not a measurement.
{"formula": "SrLa2SnC", "space_group": "P4/mmm", "property": "Bader charges", "method": {"name": "r²SCAN, with Bader's analysis of the density", "program": "our DFT code", "known_error": "In our tests on over 100 crystals, our DFT code's and VASP's mean charges of an element differed by 0.01 e in the median, and by about 0.3 e at most, in perchlorates, where our DFT code's match a calculation with all the electrons."}, "notes": ["A Bader charge is not an oxidation state: in a salt it's usually smaller, and in an alloy it also counts how the atoms share the space.", "Our own script averages the atoms' charges, and gives any maximum of the density on a bond between two like atoms of a non-metal or metalloid to those atoms.", "Electrons between the atoms, as in an electride, count as an atom's unless the density has a maximum there.", "The values leave out spin–orbit coupling."], "structure": {"cell": {"a": 5.209, "c": 5.345}, "sites": [["Sr", "1a", 0, 0, 0], ["La", "2e", 0, 0.5, 0.5], ["Sn", "1c", 0.5, 0.5, 0], ["C", "1b", 0, 0, 0.5]], "relaxed_in": "r²SCAN", "starting_structure": "a calculated one from the Alexandria database"}, "values": {"mean_charges_e": {"Sr": 1.32, "La": 1.41, "Sn": -2.13, "C": -2.01}, "mean_basin_volumes_Å3": {"Sr": 20.0, "La": 25.7, "Sn": 53.8, "C": 19.9}}, "ground_state": {"method": "r²SCAN", "program": "our DFT code", "energy_above_hull_meV_per_atom": 80, "magnetic_order": "none"}, "run_times": {"this_property": ["Our DFT code, r²SCAN single point with Bader charges (5 atoms, 588 k-points): 24 s on 4 vCPUs (Intel Xeon)."]}}